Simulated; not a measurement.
{"material": "amorphous SiO₂/largely crystalline HfO₂ with an oxide layer of 75% Be and 25% Ca", "family": "dipole layers between amorphous silica and largely crystalline hafnia", "design": {"dopant": "Be", "codopant": "Ca", "share": 25}, "added_cations_1e14_per_cm2": {"Be": 5.44, "Ca": 1.81}, "method": "Learned potentials made this structure. NEP89 quenched the two films, and PET-MAD relaxed them, and then, with every mass set to 25 u, melted the middle of the stack at 5000 K, held it at 3200 K for 4.5 ps, cooled it to 1400 K in 9 ps and then to 100 K, and relaxed it. r²SCAN at 500 eV (PAW, Γ point, dipole correction) then relaxed it for up to 12 steps, towards 0.12 eV/Å. Atoms tagged 0 stayed where the potentials put them, and those tagged 2 moved as one body. The undoped stacks' and crystalline oxides' values were calculated beforehand in the DFT code, with the same PAW files. A threshold shift is the vacuum step of a blank, which is the same stack with a layer of HfO₂, less this stack's.", "check_against_measurements": "This method missed its check: for six elements, differences between mean shifts were 0.32 V off, where 0.25 was allowed and predicting no change gives 0.44. That supports a large change's direction, and not its size. The other quantities are unchecked. No measured shift was compared for Be. No measured shift was compared for Ca.", "limits": "There is no silicon channel, gate metal or fixed charge, and the layer was put at the interface by hand. The potentials have no explicit long-range electrostatics. PET-MAD's energies favour large dipoles more than r²SCAN's do, so it probably exaggerates differences between layers. The slab's free faces can set its gap. The melt's height is fixed by an assumed volume for each oxide, which the added thickness mostly repeats.", "note": "This is one small glass. Its step scatters from glass to glass by 0.6 to 1.2 V, depending on the layer, so only the mean of many is a prediction. A state's shares are as the DFT code divides it among the atoms, and another division would give other shares.", "zero_of_the_shifts": "The blank only adds HfO₂ to HfO₂, which should shift nothing, yet its vacuum step lies 0.26 ± 0.05 V from that of the stack with no layer, for an unknown cause. So the zero of these shifts is unsure by about that much, and those from the blank were mostly more negative than the measured ones. This layer's mean shift is negative from the blank and positive from the stack with no layer, so the calculation doesn't show which way it moves a threshold.", "threshold_shift_of_all_cells_V": {"mean": -0.222, "standard_error": 0.069, "cells": 128, "mean_from_the_stack_with_no_layer": 0.042}, "r2SCAN": {"vacuum_step_hafnia_less_silica_eV": -1.999, "slab_gap_eV": 4.245, "highest_filled_state_shares": {"Si": 0.0, "O": 0.94, "Hf": 0.04, "Be": 0.01, "Ca": 0.01}, "lowest_empty_state_shares": {"Si": 0.0, "O": 0.39, "Hf": 0.61, "Be": 0.0, "Ca": 0.0}, "threshold_shift_V": 0.024, "largest_force_left_eV_per_angstrom": 0.105, "dopants": {"Be": {"effective_coordination_number": 3.26, "oxygen_bond_angstrom": 1.577, "share_of_its_oxygens_on_Si": 0.5, "share_of_its_oxygens_on_Hf": 0.72}, "Ca": {"effective_coordination_number": 4.96, "oxygen_bond_angstrom": 2.402, "share_of_its_oxygens_on_Si": 0.4, "share_of_its_oxygens_on_Hf": 0.8}}, "Si_O_Si_bridges": 41, "oxygens_on_one_Si": 14, "O_O_bonds": 0}, "structure_from_the_learned_potentials": {"cell_angstrom": [10.5, 10.5, 28.0], "elements": "Si Si O O O Si O Si Si O O Si O O Si O O O O O O Si O O Si Si Si Si O O O Si O O O O Si O Si O O O O O Si O O O Si O O Si O Si O O Si O O O Si O Si O O O O O Si O Si O O O O Hf O Hf O Hf O O Hf O Hf Hf O O Hf O O O Hf O Hf O Hf O O O Hf O Hf O Hf Hf O Hf O O O O O O O O O O O O Hf O O O O Hf Hf O O Hf O O O Hf Hf Hf O Hf O O Hf O O O Be Be O O Ca Ca O O O O O Be Be Be O Be", "tags": "0110110001000111101101101011110110011101111111001001001110100000110001002121111122221222211212122111112211122121112121212212121212222122211122111111111111111111", "positions_angstrom": [[5.265, 9.789, 6.314], [7.578, 5.726, 9.379], [1.103, 6.602, 11.958], [4.364, 3.748, 6.719], [8.612, 5.086, 10.484], [0.519, 5.334, 12.805], [2.082, 4.79, 7.37], [4.171, 7.804, 8.327], [0.012, 1.104, 7.041], [4.56, 10.261, 11.558], [4.382, 6.175, 8.047], [0.307, 8.926, 6.049], [2.952, 1.602, 7.524], [4.37, 4.948, 16.658], [8.747, 9.03, 11.191], [9.064, 0.078, 10.979], [7.239, 6.625, 12.947], [5.263, 8.869, 7.692], [9.665, 2.494, 10.285], [8.421, 2.041, 12.58], [6.665, 4.502, 8.84], [4.049, 8.75, 11.333], [1.81, 2.95, 9.231], [0.81, 10.486, 6.153], [2.895, 0.423, 14.477], [8.231, 9.89, 6.286], [1.866, 7.725, 12.842], [6.516, 7.393, 11.706], [1.59, 4.983, 13.98], [2.467, 0.766, 12.946], [0.596, 0.721, 8.539], [8.559, 1.612, 11.053], [9.771, 5.886, 13.72], [3.448, 6.298, 5.678], [4.139, 8.991, 5.388], [7.157, 8.843, 11.345], [3.456, 0.955, 11.669], [7.115, 9.812, 16.872], [2.056, 1.378, 8.857], [2.505, 8.768, 11.824], [9.317, 8.221, 9.896], [3.088, 6.939, 13.603], [6.593, 6.648, 10.266], [7.24, 1.956, 10.168], [9.878, 4.08, 10.335], [4.197, 2.315, 12.052], [1.498, 8.148, 5.258], [10.365, 4.466, 8.846], [10.443, 0.702, 15.431], [6.758, 9.815, 5.628], [2.825, 8.132, 7.469], [6.25, 3.175, 9.747], [8.307, 6.558, 8.139], [2.994, 7.885, 5.861], [3.999, 8.192, 9.838], [2.707, 0.816, 10.223], [5.206, 3.44, 12.645], [8.932, 0.849, 6.678], [9.277, 8.327, 12.59], [9.318, 9.075, 5.36], [3.603, 5.219, 6.939], [0.397, 2.699, 6.93], [4.455, 2.186, 7.326], [5.073, 0.924, 6.488], [5.852, 3.871, 11.19], [0.258, 4.236, 11.687], [5.297, 2.321, 8.724], [10.45, 8.149, 7.468], [1.056, 3.74, 8.039], [4.999, 7.716, 12.12], [9.045, 8.014, 8.297], [8.076, 9.159, 7.719], [2.046, 5.641, 22.682], [2.087, 6.815, 18.899], [9.042, 5.641, 22.678], [8.753, 8.466, 17.309], [6.887, 7.451, 17.754], [9.05, 3.248, 17.15], [9.221, 7.889, 15.355], [7.189, 0.604, 18.434], [9.035, 2.831, 22.738], [2.041, 0.39, 22.688], [0.293, 1.682, 22.316], [0.297, 0.429, 20.732], [0.047, 0.662, 18.644], [9.049, 9.52, 21.218], [9.047, 0.392, 22.69], [0.292, 3.155, 20.93], [3.794, 6.93, 22.314], [4.331, 7.449, 18.216], [0.516, 2.425, 17.833], [5.544, 8.08, 22.741], [7.397, 5.657, 18.566], [5.54, 0.39, 22.674], [3.823, 5.5, 18.45], [7.302, 0.423, 20.732], [2.045, 4.268, 21.211], [9.116, 4.445, 19.017], [4.21, 1.127, 15.124], [8.984, 9.735, 19.016], [7.737, 1.61, 14.375], [7.629, 4.723, 16.818], [9.039, 4.266, 21.212], [7.28, 5.677, 20.732], [0.466, 6.704, 15.487], [2.512, 8.316, 17.67], [2.45, 7.294, 15.967], [5.537, 4.27, 21.215], [2.046, 2.833, 22.739], [3.101, 2.185, 17.829], [2.044, 8.083, 22.74], [0.38, 7.756, 17.312], [5.6, 4.738, 19.102], [2.026, 4.35, 18.959], [7.298, 8.401, 20.929], [8.801, 1.799, 18.635], [5.539, 5.638, 22.693], [9.037, 6.975, 18.733], [3.782, 0.421, 20.727], [9.715, 2.178, 15.431], [5.545, 9.512, 21.211], [5.537, 2.831, 22.739], [0.864, 8.274, 14.004], [3.795, 8.397, 20.921], [3.435, 9.386, 14.513], [3.789, 1.681, 22.308], [3.902, 0.618, 18.635], [3.791, 3.145, 20.913], [5.653, 9.616, 19.118], [7.293, 6.93, 22.316], [0.297, 8.401, 20.919], [0.298, 5.678, 20.727], [7.287, 3.151, 20.92], [0.27, 5.946, 18.606], [0.297, 6.934, 22.31], [2.046, 9.519, 21.213], [3.798, 5.674, 20.73], [5.366, 9.763, 15.468], [5.572, 1.69, 18.463], [5.153, 7.815, 15.258], [7.29, 1.684, 22.31], [9.049, 8.081, 22.742], [4.398, 4.66, 13.372], [10.127, 10.357, 16.827], [8.723, 6.932, 13.18], [3.085, 5.375, 13.657], [9.604, 10.443, 14.288], [1.553, 0.71, 15.349], [5.078, 2.842, 16.462], [5.991, 5.773, 15.028], [0.02, 5.132, 16.741], [3.95, 9.796, 17.142], [1.929, 9.993, 18.926], [6.673, 0.018, 14.221], [7.389, 2.076, 16.444], [9.827, 8.912, 14.011], [3.588, 7.798, 14.863], [1.892, 3.034, 18.128], [6.232, 3.0, 13.865], [5.643, 8.257, 18.273]]}, "structure_after_r2SCAN": {"cell_angstrom": [10.5, 10.5, 28.0], "elements": "Si Si O O O Si O Si Si O O Si O O Si O O O O O O Si O O Si Si Si Si O O O Si O O O O Si O Si O O O O O Si O O O Si O O Si O Si O O Si O O O Si O Si O O O O O Si O Si O O O O Hf O Hf O Hf O O Hf O Hf Hf O O Hf O O O Hf O Hf O Hf O O O Hf O Hf O Hf Hf O Hf O O O O O O O O O O O O Hf O O O O Hf Hf O O Hf O O O Hf Hf Hf O Hf O O Hf O O O Be Be O O Ca Ca O O O O O Be Be Be O Be", "tags": "0110110001000111101101101011110110011101111111001001001110100000110001002121111122221222211212122111112211122121112121212212121212222122211122111111111111111111", "positions_angstrom": [[5.265, 9.789, 6.314], [7.569, 5.732, 9.367], [0.949, 6.533, 11.849], [4.364, 3.748, 6.719], [8.596, 5.087, 10.479], [0.386, 5.271, 12.716], [2.082, 4.79, 7.37], [4.171, 7.804, 8.327], [0.012, 1.104, 7.041], [4.454, 10.216, 11.665], [4.382, 6.175, 8.047], [0.307, 8.926, 6.049], [2.952, 1.602, 7.524], [4.144, 4.902, 16.474], [8.619, 9.025, 11.153], [8.946, 0.076, 10.994], [7.096, 6.613, 12.915], [5.263, 8.869, 7.692], [9.558, 2.464, 10.172], [8.418, 2.116, 12.55], [6.665, 4.502, 8.84], [3.939, 8.727, 11.325], [1.806, 2.946, 9.239], [0.81, 10.486, 6.153], [2.722, 0.394, 14.369], [8.231, 9.89, 6.286], [1.708, 7.678, 12.709], [6.404, 7.382, 11.66], [1.439, 4.988, 13.933], [2.302, 0.798, 12.854], [0.596, 0.721, 8.539], [8.492, 1.622, 11.037], [9.618, 5.806, 13.601], [3.448, 6.298, 5.678], [4.139, 8.991, 5.388], [7.025, 8.842, 11.295], [3.378, 0.933, 11.645], [6.92, 9.738, 16.686], [2.056, 1.378, 8.857], [2.358, 8.723, 11.702], [9.262, 8.234, 9.891], [2.942, 6.907, 13.462], [6.551, 6.638, 10.23], [7.128, 1.974, 10.249], [9.824, 4.036, 10.292], [4.118, 2.294, 11.993], [1.498, 8.148, 5.258], [10.365, 4.466, 8.846], [10.269, 0.645, 15.275], [6.758, 9.815, 5.628], [2.825, 8.132, 7.469], [6.198, 3.205, 9.75], [8.307, 6.558, 8.139], [2.994, 7.885, 5.861], [3.978, 8.239, 9.815], [2.732, 0.762, 10.169], [5.078, 3.449, 12.583], [8.932, 0.849, 6.678], [9.135, 8.266, 12.513], [9.318, 9.075, 5.36], [3.603, 5.219, 6.939], [0.397, 2.699, 6.93], [4.455, 2.186, 7.326], [5.073, 0.924, 6.488], [5.725, 3.93, 11.153], [0.207, 4.113, 11.649], [5.297, 2.321, 8.724], [10.45, 8.149, 7.468], [1.056, 3.74, 8.039], [4.88, 7.66, 12.076], [9.045, 8.014, 8.297], [8.076, 9.159, 7.719], [1.833, 5.549, 22.484], [1.879, 6.744, 18.733], [8.829, 5.548, 22.481], [8.55, 8.386, 17.121], [6.668, 7.36, 17.524], [8.862, 3.174, 17.009], [9.031, 7.806, 15.169], [6.998, 0.529, 18.256], [8.822, 2.739, 22.54], [1.828, 0.298, 22.49], [0.08, 1.59, 22.118], [0.084, 0.336, 20.534], [-0.153, 0.584, 18.464], [8.835, 9.428, 21.021], [8.834, 0.3, 22.492], [0.079, 3.063, 20.732], [3.581, 6.838, 22.116], [4.13, 7.371, 18.051], [0.315, 2.347, 17.668], [5.33, 7.988, 22.543], [7.178, 5.586, 18.374], [5.326, 0.298, 22.477], [3.602, 5.431, 18.265], [7.088, 0.331, 20.534], [1.832, 4.176, 21.013], [8.893, 4.372, 18.836], [4.05, 1.084, 15.01], [8.781, 9.649, 18.823], [7.584, 1.581, 14.249], [7.419, 4.645, 16.636], [8.826, 4.174, 21.014], [7.067, 5.585, 20.534], [0.31, 6.614, 15.335], [2.317, 8.246, 17.504], [2.281, 7.226, 15.811], [5.324, 4.178, 21.017], [1.833, 2.74, 22.541], [2.893, 2.117, 17.673], [1.831, 7.99, 22.542], [0.184, 7.682, 17.138], [5.383, 4.653, 18.901], [1.806, 4.275, 18.764], [7.085, 8.309, 20.731], [8.61, 1.717, 18.491], [5.326, 5.546, 22.495], [8.818, 6.898, 18.538], [3.569, 0.329, 20.529], [9.547, 2.118, 15.293], [5.331, 9.42, 21.013], [5.323, 2.738, 22.541], [0.717, 8.218, 13.885], [3.582, 8.305, 20.724], [3.249, 9.355, 14.363], [3.576, 1.589, 22.11], [3.699, 0.543, 18.439], [3.578, 3.053, 20.716], [5.464, 9.52, 18.922], [7.08, 6.838, 22.118], [0.084, 8.309, 20.721], [0.085, 5.586, 20.529], [7.073, 3.058, 20.722], [0.064, 5.885, 18.43], [0.084, 6.842, 22.112], [1.832, 9.426, 21.015], [3.585, 5.582, 20.532], [5.208, 9.73, 15.28], [5.374, 1.598, 18.276], [4.976, 7.788, 15.11], [7.076, 1.592, 22.112], [8.836, 7.988, 22.544], [4.246, 4.628, 13.334], [9.925, 10.284, 16.653], [8.576, 6.904, 13.159], [2.943, 5.358, 13.608], [9.452, 10.382, 14.128], [1.38, 0.658, 15.243], [4.922, 2.815, 16.307], [5.856, 5.763, 14.93], [-0.17, 5.045, 16.582], [3.762, 9.712, 16.966], [1.729, 9.913, 18.749], [6.518, -0.004, 14.041], [7.22, 1.984, 16.315], [9.688, 8.85, 13.895], [3.417, 7.771, 14.723], [1.682, 2.974, 17.92], [6.106, 2.986, 13.785], [5.432, 8.188, 18.04]]}, "run_times": ["melt and quench of 2 cells with the learned potential PET-MAD, 64 runs (160 atoms): 3,147 to 11,234 s each on 4 vCPUs (AMD EPYC, Intel Xeon).", "r²SCAN relaxation, 128 runs (160 atoms): 100 to 1,109 s each on 16 vCPUs (AMD EPYC, Intel Xeon).", "HSE06 single point, 4 runs (160 atoms): 388 to 697 s each on 16 vCPUs (AMD EPYC, Intel Xeon)."]}